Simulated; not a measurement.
{"formula": "TaW4", "space_group": "I4/m", "property": "Bader charges", "method": {"name": "r²SCAN, with Bader's analysis of the density", "program": "our DFT code", "known_error": "In our tests on over 100 crystals, our DFT code's and VASP's mean charges of an element differed by 0.01 e in the median, and by about 0.3 e at most, in perchlorates, where our DFT code's match a calculation with all the electrons."}, "notes": ["A Bader charge is not an oxidation state: in a salt it's usually smaller, and in an alloy it also counts how the atoms share the space.", "Our own script averages the atoms' charges, and gives any maximum of the density on a bond between two like atoms of a non-metal or metalloid to those atoms.", "Electrons between the atoms, as in an electride, count as an atom's unless the density has a maximum there.", "The values leave out spin–orbit coupling."], "values": {"mean_charges_e": {"Ta": 0.78, "W": -0.19}, "mean_basin_volumes_Å3": {"Ta": 14.1, "W": 16.8}}, "structure": {"cell": {"a": 7.138, "c": 3.188}, "sites": [["Ta", "2a", 0, 0, 0], ["W", "8h", 0.197, 0.3988, 0]], "relaxed_in": "r²SCAN", "starting_structure": "a calculated one from the Alexandria database"}, "ground_state": {"method": "r²SCAN", "program": "our DFT code", "energy_above_hull_meV_per_atom": 3, "magnetic_order": "none"}, "run_times": {"this_property": ["Our DFT code, r²SCAN single point with Bader charges (5 atoms, 1,029 k-points): 29 s on 4 vCPUs (AMD EPYC)."]}}